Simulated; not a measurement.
{"formula": "Sr2SnO4", "space_group": "P4_2/ncm", "property": "surface energy and band edges", "of": {"face": "(1 1 0)", "terminations": ["Sr2SnO4, with O at 1.74 Å beneath it as cut", "O, with Sr at 0.20 Å beneath it as cut"]}, "method": {"name": "r²SCAN on a slab, with HSE06 for the band edges that are marked so", "program": "dft", "known_error": "In our tests on ten faces, ionisation energies were on average 0.4 eV off in HSE06 and 0.8 in r²SCAN, and up to 1.1 and 1.7 too low (MgO), and seven faces' affinities 0.3 and 0.4 eV off on average, and up to 0.9 and 1.2; the surface energy is untested."}, "notes": ["The band edges are the crystal's own, and leave out the face's states in the gap, which either side may hold.", "The slab's two sides differ, so its energy and stress are their means, and any pair of numbers is in the order of the terminations.", "The slab is bare and stoichiometric. A learned potential (PET-OMat) chose its cut and starting positions, from which r²SCAN relaxed it, with its middle held. A reconstruction may have been missed.", "The values leave out spin–orbit coupling.", "The remaining notes are on the crystal's structure and ground state.", "The gap in r²SCAN is typically 20 to 30% too narrow, by our tests."], "structure": {"origin_choice": 2, "cell": {"a": 5.772, "c": 12.501}, "sites": [["Sr", "8i", 0.0117, 0.0117, 0.1468], ["Sn", "4c", 0, 0, 0.5], ["O", "4a", 0.75, 0.25, 0], ["O", "4e", 0.25, 0.25, 0.4752], ["O", "8i", 0.0365, 0.0365, 0.6628]], "relaxed_in": "r²SCAN", "starting_structure": "a calculated one from the Materials Project", "slab": {"atoms": 140, "thickness_A": 20.4, "surface_cell": {"a": 8.16, "b": 12.5, "gamma": 90.0}}}, "values": {"mean_surface_energy_J_per_m2": 1.08, "ionisation_energy_eV": [4.95, 5.03], "electron_affinity_eV": [1.33, 1.41], "ionisation_energy_hse06_eV": [5.63, 5.71], "electron_affinity_hse06_eV": [1.06, 1.14], "filled_surface_states_above_valence_top_eV": 0.46, "empty_surface_states_below_conduction_bottom_eV": 0.64, "mean_tensile_surface_stress_averaged_over_directions_N_per_m": 1.2, "outer_atoms_move_out_from_slab_middle_A": [{"Sr": -0.21, "Sn": -0.06, "O": {"least": -0.19, "greatest": 0.07}}, {"O": -0.33}]}, "ground_state": {"method": "r²SCAN", "program": "dft", "energy_above_hull_meV_per_atom": 0, "magnetic_order": "none"}, "notes_on_the_results": {"notes": ["The cut breaks 15.7 Sr–O (2.62 to 2.90 Å) and 3.9 Sn–O (2.04 to 2.06 Å) bonds per nm², besides 7.8 Sr–O (3.17 Å) contacts, for the two new faces together."]}, "run_times": {"this_property": ["The learned potential PET-OMat, first guess at the structure, which DFT may not use (28 atoms): 11 s on 4 vCPUs (AMD EPYC).", "The learned potential PET-OMat, screening and relaxations of candidate slabs, 4 runs: from 85 s (at most 128 atoms, 1 face) to 9.9 min (at most 128 atoms, 11 faces) on 16 vCPUs, summing to 18 min.", "r²SCAN relaxation in a fixed cell, 6 runs (cell with vacuum): from 45 s (56 atoms, 9 k-points, 3 steps) to 16 min (140 atoms, 4 k-points, 6 steps) on 16 vCPUs (AMD EPYC), summing to 33 min.", "r²SCAN single point, 7 runs: from 24 s (28 atoms, 9 k-points, cell with vacuum) to 2.0 min (84 atoms, 2 k-points, cell with vacuum) on 4 vCPUs, summing to 6.6 min.", "r²SCAN single point, 6 runs (cell with vacuum): from 23 s (56 atoms, 16 k-points) to 5.0 min (140 atoms, 6 k-points) on 16 vCPUs, summing to 14 min.", "r²SCAN single point with band energies, 3 runs (cell with vacuum): from 2.4 min (56 atoms, 16 k-points, bands at 17 k-points) to 24 min (140 atoms, 6 k-points, bands at 14 k-points) on 16 vCPUs, summing to 34 min.", "r²SCAN single point with band energies (28 atoms, 16 k-points, bands at 1 k-point): 27 s on 4 vCPUs (Intel Xeon).", "HSE06 single point with band energies (28 atoms, 16 k-points, bands at 1 k-point): 1.9 min on 16 vCPUs (AMD EPYC).", "HSE06 single point, 3 runs (cell with vacuum): from 90 s (28 atoms, 9 k-points) to 17 min (84 atoms, 2 k-points) on 16 vCPUs (AMD EPYC), summing to 26 min.", "Together these used 34 vCPU-hours.", "These runs were for 3 cuts of its faces together."]}}